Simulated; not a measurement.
{"formula": "LaPd2SnSb", "space_group": "P4/nmm", "property": "plasma frequency and Fermi velocity", "method": {"name": "r²SCAN", "program": "The DFT code and BoltzTraP2 26.3.1", "known_error": "In our tests on 28 metals, its plasma frequencies missed the measured ones by 13% in the median and were mostly too high, most of all in the magnets Fe and FeSn, at 1.7 and 2.6 times the measured."}, "notes": ["BoltzTraP2 interpolated the bands from 594 irreducible k-points. The sums over the Fermi surface are at 300 K, without spin–orbit coupling. The plasma frequency is Drude's, unscreened. All electrons are taken to have one mean free path λ, which isn't calculated. Correlations that make electrons heavier are left out."], "structure": {"origin_choice": 2, "cell": {"a": 4.72, "c": 10.343}, "sites": [["La", "2c", 0.25, 0.25, 0.2455], ["Pd", "2a", 0.75, 0.25, 0], ["Pd", "2c", 0.25, 0.25, 0.6229], ["Sn", "2c", 0.25, 0.25, 0.8771], ["Sb", "2b", 0.75, 0.25, 0.5]], "relaxed_in": "r²SCAN", "starting_structure": "a calculated one from the Open Quantum Materials Database"}, "values": {"plasma_frequency_eV": 4.16, "rms_fermi_velocity_1e5_m_per_s": 4.92, "resistivity_times_mean_free_path_1e-16_ohm_m2": 16.3, "lowest_plasma_frequency_eV": 2.48, "highest_plasma_frequency_eV": 4.78, "resistivity_times_mean_free_path_along_best_axis_1e-16_ohm_m2": 12.5, "resistivity_times_mean_free_path_along_worst_axis_1e-16_ohm_m2": 41.2}, "ground_state": {"method": "r²SCAN", "program": "dft", "energy_above_hull_meV_per_atom": 91, "magnetic_order": "none"}, "notes_on_the_results": {"notes": ["The plasma frequency is 4.78 eV in the ab plane and 2.48 along c, with a root mean square of 4.16. On their own k-mesh, these sums have 0.63 states per eV and atom at the Fermi level.", "The resistivity times λ is 12.5 × 10⁻¹⁶ Ω m² in the ab plane and 41.2 along c, with a harmonic mean of 16.3."]}, "run_times": {"this_property": ["r²SCAN single point with band energies (10 atoms, 196 k-points, bands at 40 k-points): 25 s on 4 vCPUs (Intel Xeon).", "r²SCAN single point with band energies, 6 runs (10 atoms, 196 k-points): from 6 s (bands at 105 k-points) to 41 s (bands at 320 k-points) on 16 vCPUs, summing to 92 s.", "BoltzTraP2, band interpolation and Boltzmann transport, 4 runs (10 atoms, 5 bands): from 3 s (40 irreducible k-points) to 5 s (594 irreducible k-points) on 4 vCPUs (Intel Xeon), summing to 17 s.", "Together these used 27 vCPU-minutes."]}}